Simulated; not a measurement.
{"step": "ZrF4* + H* → ZrF3* + HF*", "face": "ZrSi₂(021)", "about": "Part of a network of reactions for the thermal atomic layer deposition of ZrSi2 on itself. The slab was cut from the crystal at rev-vdW-DF2's lattice (a = 3.698, b = 14.789, c = 3.674 Å), and is 8.9 Å thick, with its lowest 56% of atoms held and Si outermost. In rev-vdW-DF2 it had the lowest surface energy, by only 2.8%, of 36 endings of 9 low-index faces that aren't polar, each in its smallest cell, at chemical potentials midway between those of the film's equilibria with its two neighbouring solids. In rev-vdW-DF2's tests of this slab with Cl, CO and an adatom, a finer k-mesh than the energies' moved an energy of adsorption by up to 0.02 eV (1.3%), a wider cell (where the site was the same) by 0.03 eV (2.3%), and more held layers by 0.10 eV (7.1%), where the percentages are of those energies' mean size. By rev-vdW-DF2's static energies this ending would take up more Si even at the film's Si-poor limit, so a lone fragment here binds to a face that would probably be partly covered.", "method": "Plane-wave PAW DFT in our DFT code. rev-vdW-DF2 made the structures and vibrations, from starts that learned potentials proposed, and r²SCAN+rVV10, optB88-vdW and RPBE are single points on those structures. optB88-vdW is close kin to rev-vdW-DF2, so their agreement shows little, and RPBE has no dispersion, so it binds large fragments too weakly. A star marks what is adsorbed. Each fragment is alone in its cell on a clean face, where a film that grows is crowded and rough. Energies are electronic, with no zero-point energy unless they say so. The slab is Zr18Si36, with its lowest 30 atoms held, in a cell of 0.92 nm² by 25 Å, with a dipole correction. Its k-mesh is 2×2 shifted for structures and 3×3 for energies, which are extrapolated from a Gaussian smearing of 0.2 eV. Each energy had a search for lower electronic states. rev-vdW-DF2's also tested for a magnet, and the other methods have spin only where it found one. Wavenumbers are with the slab held still, so by the reduced mass the stretch of a bond to one of its atoms is too low, by up to about half where that atom is much the lighter. Reactants and products are each at their lowest found, and apart, from runs that aren't among those timed here. For a metal complex that any cycle doses, a whole silane, H2, O2, O3 and N2O, that is only among the forms in which it lands from the gas. Atoms count as bonded within 1.22 times the sum of their covalent radii plus 0.1 Å, and hollows of different stacking aren't told apart.", "search": "The learned potential PET-MAD began 18 scans and 40 guesses with the bonds half made, and refined the lowest, which it also tried at 24 other places. Another learned potential climbed from 32 copies of the lowest tops. DFT tried 2 of the lowest paths, and a lower one may exist. Moves between sites and conformers are taken to be faster than the step. One calculator jumped between all these structures, which is the likely cause of any warning on its trajectory's energy.", "known_errors": ["Against 15 barriers of small molecules on Ru, Rh, Ir and NiAl, derived from measurements (three are those of functionals that match molecular beams, one of them RPBE), the mean absolute error was 0.41 eV (46% of the mean size) in rev-vdW-DF2, 0.50 (55%) in r²SCAN+rVV10, 0.35 (39%) in optB88-vdW and 0.16 (18%) in RPBE. On average rev-vdW-DF2 put the 7 from the gas 0.56 eV (77%) too low, the 5 splittings on the surface 0.29 eV (31%) too low and the 3 recombinations 0.28 eV (22%) too high. In rev-vdW-DF2, 29 differences between them of over 0.2 eV (0.87 on average) were 58% off, and 86% had the right sign. So rev-vdW-DF2 missed our pass mark (0.2 eV and 25%, with differences under 50% off and 85% right in sign). RPBE met it. Trends between faces are barely tested. No measured case had a halogen, a precursor or a large ligand, or was on Mo or a silicide.", "In all 26 whole reactions that were checked against tabulated enthalpies (of metal halides, carbonyls and RuO₄), all four methods put the way from the gaseous precursor to the film too far uphill, by a mean 1.6 to 1.9 eV a molecule (47% to 57% of the mean size). Their spread doesn't show this error, and how it's shared among the steps is unknown.", "A random 162 steps were searched again on PET-MAD alone, about three times as hard and from another seed. In rev-vdW-DF2 its top was over 0.1 eV lower (about 14% of a typical barrier) in 24, and that much higher in 11. Only 10 of the lower ones were converged saddles that lead to the products, and those were at most 0.5 eV lower.", "As a test of the program alone, VASP made r²SCAN+rVV10 single points on the same structures for 1099 steps of smaller fragments without spin. Its barriers differed from our DFT code's by a mean 0.004 eV (0.6% of their mean size), and by at most 0.03."], "outcome": "On the lowest proposed path DFT couldn't converge this step's saddle, so the barrier is only an estimate, which may be too high or too low. The top is no stationary point: DFT relaxed it with its reacting coordinates held where PET-MAD's path was highest, and with springs on any other bond within the adsorbate that was about to part. ", "reaction_energy_eV": {"rev-vdW-DF2": 1.41, "r²SCAN+rVV10": 1.54, "optB88-vdW": 1.5, "RPBE": 1.15, "range": "0.39 eV, 28% of their mean size (0.13 eV without RPBE)", "signs": "agree"}, "in_rev-vdW-DF2": {"apart": {"ZrF4*": "Zr to 3 Si and 3 Zr; F to 1 Zr (×3)", "H*": "H to 1 Si and 1 Zr", "ZrF3*": "Zr to 3 Si and 3 Zr; F to 1 Zr (×2)", "HF*": "F to 1 Zr"}, "at_the_top": {"bonds_to_the_slab_Å": {"Zr1–Si(s)": [2.69, 2.7, 3.03], "Zr1–Zr(s)": [3.4, 3.45, 3.64], "F3–Zr(s)": [2.24], "F4–Zr(s)": [2.33]}, "own_bonds_Å": {"Zr1–F3": 2.08, "Zr1–F4": 2.05, "Zr1–F5": 1.91, "F2–H6": 0.94}, "bader_charge_e": -0.14, "bader_charges_e": {"Zr1": 2.13, "F2": -0.74, "F3": -0.77, "F4": -0.75, "F5": -0.66, "H6": 0.64}, "work_function_eV": {"clean": 4.95, "with_it": 5.72}, "d_band_centre_of_the_bonded_atoms_when_clean_eV": 1.3, "largest_move_of_a_slab_atom_Å": 0.32, "wavenumbers_cm-1": "69i 19 58 79 86 123 136 151 163 167 197 245 256 297 412 448 630 3621"}}, "run_times": ["a search for a fragment's poses with the learned potential PET-MAD (59 atoms): 608 s on 16 vCPUs (Intel Xeon).", "a search for a step's saddles with the learned potential PET-MAD (60 atoms): 934 s on 16 vCPUs (AMD EPYC).", "rev-vdW-DF2 search for a saddle and its ends in our DFT code, with the learned potential PET-MAD choosing the steps, 2 runs (60 atoms): 240 to 1,122 s each on 16 vCPUs (AMD EPYC, Intel Xeon).", "rev-vdW-DF2 relaxation of a slab in our DFT code (54 atoms): 18 s on 16 vCPUs (AMD EPYC).", "rev-vdW-DF2 single point on a slab in our DFT code, with a search for lower electronic states, 3 runs (54 to 60 atoms): 11 to 511 s each on 16 vCPUs (AMD EPYC, Intel Xeon).", "r²SCAN+rVV10 single point on a slab in our DFT code, with a search for lower electronic states, 2 runs (54 to 60 atoms): 105 to 159 s each on 16 vCPUs (Intel Xeon).", "optB88-vdW single point on a slab in our DFT code, with a search for lower electronic states, 2 runs (54 to 60 atoms): 50 to 67 s each on 16 vCPUs (Intel Xeon).", "RPBE single point on a slab in our DFT code, with a search for lower electronic states, 2 runs (54 to 60 atoms): 16 to 20 s each on 16 vCPUs (AMD EPYC).", "searches for saddles and their ends with a learned potential, and not DFT (60 atoms): 56 s on one shared H100.", "rev-vdW-DF2 force constants of an adsorbate by finite differences in our DFT code (60 atoms): 449 s on 16 vCPUs (Intel Xeon)."]}